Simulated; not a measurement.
{"formula": "MgFeVO4", "space_group": "P4_1", "property": "orbital make-up of the electronic states", "method": {"name": "r²SCAN+U (U = 2.5 eV on Fe and 1 eV on V), with Löwdin's projections of the states", "program": "our DFT code", "known_error": "In our tests on eleven compounds of Cr to Ni, VASP's U, which acts on other orbitals than our DFT code's, gave the d states 1 to 9 points more of the valence edge, in one made the lowest empty state another band's, and moved the d states' centre up by up to 0.4 eV and the anion's p down by up to 0.6 in the five where those were compared, while another choice of orbitals often changes a share by 10 to 60% of itself."}, "notes": ["Our DFT code projects the states on free atoms' orbitals, made orthogonal by Löwdin's method, and our own script averages over energy, so counts and shares are approximate.", "A shell's centre is the mean energy of the middle 80% of its filled states, over all its element's atoms, and its marks are the means around their 10% and 90% points. Its count includes its share of the bonds, so a formally empty shell has one too.", "What a shell has below the lowest energy that is counted, as in the 2s bands of N, O and F, is left out, so its count can be short.", "Energies are from the valence-band top, and states are counted down to −12 eV. A shell may have gaps between its marks, so its centre is a mean and needn't be a level. Weight in a distant band can pull a mark far out, and the centre too.", "The U lowers the filled states of the shell that it acts on and raises the empty ones, so these figures depend on its size.", "The shares of the highest filled and the lowest empty state are means over any states that are degenerate with them. Those within 0.3 eV can differ, since a flatter band nearby can outweigh that state.", "The rest of the states lies in shells that aren't named, such as most elements' outer s, or in no orbital, as between the atoms. Most metals' empty p shells aren't projected on, so their neighbours' counts and shares take in part of that weight.", "The remaining notes are on the crystal's structure and ground state.", "In our tests on oxides, the gap in r²SCAN with a U missed measured ones by 0.5 eV on average, and was about as often too wide as too narrow.", "r²SCAN+U can choose the wrong magnetic order, or give one to a crystal that really has none.", "With a U, an order of the d orbitals can distort a crystal far more than it really does."], "caution": "The crystal's structure or ground state is in some doubt; see the notes after the results.", "structure": {"cell": {"a": 5.987, "c": 8.391}, "sites": [["Mg", "4a", 0.2466, 0.2501, 0], ["Fe", "4a", 0.0015, 0.2514, 0.6219], ["V", "4a", 0.2524, 0.4994, 0.3768], ["O", "4a", 0.0195, 0.2477, 0.3835], ["O", "4a", 0.0251, 0.7441, 0.3667], ["O", "4a", 0.247, 0.486, 0.6134], ["O", "4a", 0.2557, 0.5201, 0.1361]], "relaxed_in": "r²SCAN+U (U = 2.5 eV on Fe and 1 eV on V)", "starting_structure": "a calculated one from the Open Quantum Materials Database"}, "values": {"filled_shells": {"Fe 3d": {"electrons_per_atom": 5.7, "centre_eV": -6.89, "lower_mark_eV": -8.2, "upper_mark_eV": -3.0}, "V 3d": {"electrons_per_atom": 3.1, "centre_eV": -2.51, "lower_mark_eV": -6.0, "upper_mark_eV": -0.2}, "O 2p": {"electrons_per_atom": 5.2, "centre_eV": -4.28, "lower_mark_eV": -6.4, "upper_mark_eV": -2.4}}, "shares_within_0.3_eV_of_the_valence_band_top_percent": {"V 3d": 74, "O 2p": 20, "Fe 3d": 3, "the rest": 2}, "shares_within_0.3_eV_of_the_conduction_band_bottom_percent": {"Fe 3d": 55, "V 3d": 35, "O 2p": 8, "the rest": 2}, "shares_of_the_highest_filled_state_percent": {"V 3d": 73, "O 2p": 23, "Fe 3d": 2, "the rest": 2}, "shares_of_the_lowest_empty_state_percent": {"Fe 3d": 58, "V 3d": 32, "O 2p": 8, "the rest": 1}, "other_spins_edge_below_the_valence_band_top_eV": 1.39, "other_spins_edge_above_the_conduction_band_bottom_eV": 1.57, "top_and_bottom_have_opposite_spins": false}, "ground_state": {"method": "r²SCAN+U", "program": "our DFT code", "energy_above_hull_meV_per_atom": 15, "magnetic_order": "ferrimagnetic"}, "notes_on_the_results": {"notes": ["The remaining notes are on the crystal's structure and ground state.", "The crystal's structure is within 0.1 Å of space group P4_122.", "The crystal's relaxation began in space group P4_122 with 28 atoms in the primitive cell, and didn't keep that symmetry.", "The electrons with a U may settle in several states, and this is the lowest that a search found in this cell."]}, "run_times": {"this_property": ["Our DFT code, r²SCAN+U single point with density of states (28 atoms, 100 k-points, 700-point k-mesh for the density of states, spin-polarised): 8.0 min on 16 vCPUs (Intel Xeon)."]}}